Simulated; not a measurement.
{"formula": "FeAlF6", "space_group": "P-31c", "property": "altermagnetism and spin splitting", "method": {"name": "r²SCAN+U (U = 2.5 eV on Fe)", "program": "dft", "known_error": "Its classing of a given order agreed with a second analysis for all 137 antiferromagnets in our tests, so it is as sure as the calculated order and structure."}, "notes": ["The remaining notes are on the crystal's structure and ground state.", "In our tests on five chlorides and bromides, the gap in r²SCAN with a U was up to 1.5 eV too narrow. We have tested no fluoride, whose gap may be several eV too narrow.", "r²SCAN+U can choose the wrong magnetic order, or give one to a crystal that really has none."], "caution": "The crystal's structure or ground state is in some doubt; see the notes after the results.", "structure": {"cell": {"a": 4.797, "c": 8.834}, "sites": [["Fe", "2c", "1/3", "2/3", 0.25], ["Al", "2b", 0, 0, 0], ["F", "12i", 0.0319, 0.3223, 0.1187]], "relaxed_in": "r²SCAN+U (U = 2.5 eV on Fe)", "starting_structure": "a calculated one from the Alexandria database"}, "values": {"is_altermagnet": false, "largest_spin_moment_within_a_sphere_μB": 4.13}, "ground_state": {"method": "r²SCAN+U", "program": "dft", "energy_above_hull_meV_per_atom": 30, "magnetic_order": "antiferromagnetic"}, "notes_on_the_results": {"notes": ["In the calculated order, spins are parallel out to 4.80 Å, and opposed in all of the Fe–Fe pairs at 5.21 Å and in all at 7.08 Å. The real crystal's pattern can be another.", "It isn't an altermagnet, since an inversion takes one spin's atoms to the other's, which makes the two spins' bands the same at every k-point. None of the orders that were searched is one.", "The remaining notes are on the crystal's structure and ground state.", "Another structure of this formula, one from Alexandria in space group R-3, lies 17 meV per atom below the crystal."]}}